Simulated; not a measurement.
{"formula": "C12H6Li2O4", "space_group": "P2_1/c", "property": "point defect", "of": {"defect": "C vacancy", "site": ["C", "4e", 0.4533, 0.2288, 0.1177]}, "method": {"name": "r²SCAN+rVV10 supercell at one k-point, searched from several starting structures in PBEsol, corrected for its size, and set against HSE06's band edges", "program": "VASP 6.6.1, with our DFT code for the band edges and the permittivity, and pydefect 0.10.1 for the correction"}, "notes": ["The remaining notes are on the crystal's structure and ground state.", "The gap in r²SCAN+rVV10 is typically 20 to 30% too narrow, by our tests."], "caution": "Some of these results are doubtful; see the notes after them.", "structure": {"cell": {"a": 10.192, "b": 5.347, "c": 8.355, "beta": 100.76}, "sites": [["Li", "4e", 0.014, 0.1144, 0.147], ["H", "4e", 0.2732, 0.1774, 0.208], ["H", "4e", 0.2979, 0.6449, 0.4416], ["H", "4e", 0.497, 0.0545, 0.1673], ["C", "4e", 0.1401, 0.611, 0.1127], ["C", "4e", 0.2713, 0.5258, 0.0759], ["C", "4e", 0.3281, 0.2032, 0.6391], ["C", "4e", 0.3415, 0.6792, 0.9892], ["C", "4e", 0.4533, 0.2288, 0.1177], ["C", "4e", 0.4711, 0.6146, 0.9668], ["O", "4e", 0.0776, 0.0351, 0.6913], ["O", "4e", 0.1005, 0.6716, 0.5683]], "relaxed_in": "r²SCAN+rVV10", "starting_structure": "a measured one from the Crystallography Open Database"}, "values": {"host_band_gap_eV": 3.26, "stable_charges": [0], "transition_levels": [], "formation_energy_with_fermi_level_at_valence_band_top_eV": {"+1": 1.03, "0": 0.62, "-1": 4.75}, "formation_energy_with_fermi_level_in_mid_gap_eV": 0.62, "growth_for_these_energies": {"chemical_potentials_from_elements_at_0_K_eV": {"C": 0.0}, "in_equilibrium_with": ["the phases into which the crystal would decompose, in its place", "elemental C", "solid CH₄ from the Materials Project"]}}, "ground_state": {"method": "r²SCAN+rVV10", "program": "our DFT code", "energy_above_hull_meV_per_atom": 140, "magnetic_order": "none"}, "notes_on_the_results": {"notes": ["Charges from +2 to −2 were calculated, in a supercell of 96 atoms whose images lie 9.9 Å apart. There, at one mean-value k-point, away from Γ, VASP relaxed 16 defect structures with PBEsol, and then, with r²SCAN+rVV10, the best at each charge that the defect held. A relaxation stops, often at its first step in the second functional, once it is predicted to gain under 4 meV more in the first or 8 meV in the second, and that gain is counted. One that runs out of steps may have up to 50 meV left. The size correction (after Kumagai and Oba) uses a static permittivity of 3.3 to 5.7 by axis. Of three sites it is on the one that is lowest at a charge of 0, by 1.13 and 3.41 eV in PBEsol. Its other charges were started only there, and on another site its levels may differ. Of the six sites that C has, only three were calculated.", "Aligned by the mean electrostatic potential, HSE06's valence-band top lies 0.28 eV below r²SCAN+rVV10's, and its conduction-band bottom 0.34 eV above r²SCAN+rVV10's, whose gap is 2.64 eV with the supercell's settings. Unless it is said below, a deep level stays put while those edges move, so its depth changes by that edge's shift.", "The defect is neutral at every Fermi level, with no level in the gap. No positive state was found to be stable in the gap (though the crossing (+1/0) lies only 0.41 eV inside the valence band).", "At a charge of 0, one H atom nearby moves 1.7 Å, and then has 1 C at 1.11 Å, while one other H atom moves 1.6 Å, and 3 atoms have between them formed 1 C–H bond of 1.10 Å and 1 C–C bond of 1.52 Å.", "By these energies the crystal can't form from H₂ and O₂ at 1000 K and 1 bar (−0.71 eV for H and −1.10 eV for O), so, of the growths that its competing phases allow, the one that needs the least of those gases is taken, whether or not it is the best. These energies put the crystal 140 meV per atom above its competing phases of other formulas, so it is taken as level with them, which narrows the chemical potentials' range or fixes them.", "With the Fermi level at the valence-band top, the formation energy is 2.33 eV at a charge of +2 and 9.14 eV at −2. By these runs those charges are never stable, and in a larger cell the defect may not keep them.", "No growth is in equilibrium with so unstable a crystal. Its own atoms' chemical potentials are on average 0.14 eV higher than those that are used, and one element's may be many times that, which would shift the formation energies, but not the levels.", "At a charge of +1, where it isn't stable, the last carriers may be the band's own, which only so small a cell holds near the defect. Only the nearest neighbours are listed, so longer bonds may be left out. HSE06 often makes so wide a gap too narrow, by a few tenths of an eV or, in the widest, by over 2 eV, so levels may lie further from one edge or both than is given, and one just inside the true gap may be missed. The edges' error also passes into the formation energies of charged states, and of those with a shallow or localised carrier.", "The remaining notes are on the crystal's structure and ground state.", "Its volume ends 5% smaller than in the measured structure from which it began."], "on_the_method": {"known_error": "This sort of defect wasn't checked systematically, but donors' levels deeper than 0.1 eV were 0.4 eV from measured ones on average, and anion vacancies' 0.6 eV; formation energies were 0.5 eV off for Schottky and Frenkel pairs, nearly all in halides, and a like calculation of neutral oxygen vacancies was 0.8 eV off."}}, "run_times": {"this_property": ["Our DFT code, r²SCAN single point, 2 runs (48 atoms): 7 s (24 k-points) and 11 s (96 k-points) on 16 vCPUs (AMD EPYC).", "Our DFT code, r²SCAN single point with band energies, 3 runs (48 atoms, 24 k-points): from 14 s (bands at 48 k-points) to 15 s (bands at 74 k-points) on 16 vCPUs (AMD EPYC), summing to 43 s.", "Our DFT code, HSE06 single point with band energies (48 atoms, 30 k-points, bands at 3 k-points): 6.1 min on 16 vCPUs (Intel Xeon).", "Our DFT code, r²SCAN single point with band energies (48 atoms, 50 k-points, bands at 4 k-points): 14 s on 16 vCPUs (Intel Xeon).", "Our DFT code, r²SCAN DFPT Γ-point phonons, permittivity and Born charges with their ground state (48 atoms, 36 k-points, further k-points of its own for the field's response): 3.9 min on 16 vCPUs (Intel Xeon).", "pydefect, finite-size charge corrections, 15 runs: 2 to 4 s each on 4 vCPUs (AMD EPYC), summing to 38 s.", "Its runs, timed or not, include those on the perfect crystal, and any on an element, but not those behind its hull of competing phases."]}}